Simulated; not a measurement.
{"formula": "ZrGa3", "space_group": "I4/mmm", "property": "dilute substitutional solute", "of": {"solute": "Al"}, "method": {"name": "r²SCAN supercell, relaxed in a fixed cell and corrected for its strain", "program": "dft", "known_error": "In pure non-magnetic metals, plain r²SCAN missed 22 measured heats of solution by 0.13 eV on average and up to 0.5, 32 changes of volume by 0.6 Å³ and up to 3.8, with transition metals' the worst, and 18 bindings with a vacancy by 0.07 eV and up to 0.2, and all three heats at saturation were 0.3 to 0.7 eV too high; no compound was checked."}, "notes": ["One atom of Al took the place of one of Ga or Zr in a supercell of 72 atoms that repeats every 11.9 Å, and the atoms were relaxed in the fixed cell. Each of four unlike sites was calculated.", "An element's sites are numbered in the order in which the structure lists them."], "values": {"replaces": "Ga", "site": ["Ga", "4d", 0, 0.5, 0.25], "heat_of_solution_from_its_element_eV": -0.3, "chemical_potential_of_the_replaced_atom_for_that_heat_from_its_element_eV": -0.16, "heat_of_solution_at_saturation_eV": 0.01, "change_of_volume_Å3_per_solute_atom": -0.4}, "structure": {"cell": {"a": 3.951, "c": 17.465}, "sites": [["Zr", "4e", 0, 0, 0.1184], ["Ga", "4c", 0, 0.5, 0], ["Ga", "4d", 0, 0.5, 0.25], ["Ga", "4e", 0, 0, 0.3767]], "relaxed_in": "r²SCAN", "starting_structure": "a calculated one from the Materials Project"}, "ground_state": {"method": "r²SCAN", "program": "dft", "energy_above_hull_meV_per_atom": 0, "magnetic_order": "none"}, "notes_on_the_results": {"notes": ["Its heat of solution on Ga2 is −0.30 eV, counted from fcc Al (space group Fm-3m), so dissolving it gives off heat. That is for the growth of the host that favours the solute most, with a chemical potential, counted from the element at 0 K, of −0.16 eV for Ga, in equilibrium with solid ZrGa₂ from our own calculations. The heat would be −0.15 eV on Ga1, −0.08 eV on Ga3 and 1.24 eV on Zr, in the growth that favours each. So those differences needn't be site preferences. The Al prefers the site of Ga2 to that of Zr by 2.03 eV where the host is grown poorest in Ga, and the site of Ga2 to that of Zr by 1.39 eV where it is poorest in Zr. At saturation the heat on Ga2 is 0.01 eV, with chemical potentials, counted from the elements at 0 K, of −0.16 eV for Al and 0.00 eV for Ga, in equilibrium with solid Zr₂Ga₅Al from our own calculations. That heat depends on how stable solid Zr₂Ga₅Al really is, for which only a predicted structure was used. With little or no cost even then, it may dissolve far beyond the dilute limit, or form a compound that isn't listed.", "With the Al on Ga2, relaxing moves the nearest atoms: 8 Ga by 0.02 Å inwards; 4 Zr by under 0.01 Å. The Al stays on the site, and as nearest neighbours has 8 Ga at 2.78 to 2.94 Å and 4 Zr at 3.03 Å. By the cell's stress and the host's bulk modulus, each atom of Al would shrink the crystal by 0.4 Å³, or 2% of a mean atom's volume. This state has no moments, and no run started with one on the solute.", "On Ga1 the Al would change the volume by +0.2 Å³, and has 8 Ga at 2.78 to 2.88 Å and 4 Zr at 2.89 Å. On Ga3 it would change the volume by −0.3 Å³, and has 4 Zr at 2.82 Å and 8 Ga at 2.92 Å. On Zr it would change the volume by +1.4 Å³, and has 12 Ga at 2.74 to 3.02 Å.", "No site between the atoms was calculated. Each cell was relaxed again after the Al had been pushed 0.3 Å off its place, so that no symmetry could hold it. That gained no more than 0.02 eV. A lower form may still have been missed. Zero-point motion and the entropy of vibrations are left out."]}, "run_times": {"this_property": ["Choice of a supercell: 4 s on 16 vCPUs (AMD EPYC).", "r²SCAN single point, 3 runs (8 atoms, 1,125 k-points): 14 to 18 s each on 4 vCPUs (AMD EPYC), summing to 50 s.", "r²SCAN single point, 8 runs (72 atoms): from 43 s (16 k-points, spin-polarised) to 1.7 min (5×5×5 k-mesh) on 16 vCPUs (AMD EPYC), summing to 9.5 min.", "r²SCAN relaxation in a fixed cell, 12 runs (72 atoms, 16 k-points): from 28 s (4 steps) to 96 s (6 steps) on 16 vCPUs (AMD EPYC), summing to 10 min.", "Together these used 5.4 vCPU-hours.", "Its runs, timed or not, include those on the perfect crystal, but not any shared ones behind its elements' energies and its competing phases."]}}